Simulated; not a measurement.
{"formula": "LaSbF8", "space_group": "P2_1/m", "property": "Seebeck coefficient against doping and temperature", "of": {"carriers": "electrons"}, "method": {"name": "Boltzmann equation at a constant relaxation time, on r²SCAN's bands with spin–orbit coupling", "program": "The DFT code and BoltzTraP2 26.3.1", "known_error": "In our only tests with gaps over 1 eV in r²SCAN, on three oxides and TiCoSb, whose gaps reach 2.2 eV, it fell short of all 14 measured coefficients, typically by a third."}, "notes": ["BoltzTraP2 interpolated the bands from 86 k-points that symmetry leaves distinct, and misses further points near the edges by about 1 meV.", "Each mass is that of one parabolic band with as many electrons and the same conductivity or Seebeck coefficient.", "The values without an axis are for grains of all orientations side by side. In so low a symmetry the axes are the conductivity's principal ones, which are found anew at each doping and temperature.", "While one sign of carrier conducts, the coefficient depends on how the relaxation time changes with energy, and not on its length. The second set of values has scattering in proportion to the density of states, which in doped crystals missed measurements by more, nearly always falling short, and sometimes had the wrong sign.", "The highest power factor is sought among the dopings of 10¹⁷ to 10²¹ per cm³ that give the coefficient the carriers' own sign, and leave the Fermi level within 0.5 eV of the gap.", "Doping only moves the Fermi level in the static crystal's bands, which is crude at 10²¹ per cm³. Phonon drag and polarons are left out, and whether the crystal can be so doped or so heated isn't calculated.", "The remaining notes are on the crystal's structure and ground state.", "The gap of a halide in r²SCAN is typically 25 to 35% too narrow, by our tests."], "structure": {"cell": {"a": 6.434, "b": 6.782, "c": 7.307, "beta": 105.86}, "sites": [["La", "2e", 0.0855, 0.25, 0.415], ["Sb", "2e", 0.6945, 0.25, 0.8082], ["F", "2e", 0.4591, 0.25, 0.9086], ["F", "2e", 0.5089, 0.25, 0.5567], ["F", "2e", 0.8826, 0.25, 0.0611], ["F", "2e", 0.9497, 0.25, 0.7239], ["F", "4f", 0.1967, 0.5255, 0.6045], ["F", "4f", 0.2839, 0.0296, 0.2035]], "relaxed_in": "r²SCAN", "starting_structure": "a guess, made by putting other elements into another crystal's structure, and relaxing or resizing it with learned potentials"}, "values": {"net_doping_per_cm3": [1e+18, 1e+19, 1e+20, 1e+21], "seebeck_coefficient_microvolt_per_K": {"300 K": [-496, -301, -126, -33], "600 K": [-589, -391, -202, -59], "900 K": [-641, -443, -250, -81]}, "seebeck_coefficient_with_scattering_by_density_of_states_microvolt_per_K": {"300 K": [-442, -249, -86, -5], "600 K": [-532, -334, -149, -11], "900 K": [-582, -384, -192, -25]}, "seebeck_coefficient_by_axis_microvolt_per_K": {"best conducting": {"300 K": [-497, -301, -126, -36], "600 K": [-591, -394, -206, -70], "900 K": [-648, -450, -257, -95]}, "second": {"300 K": [-497, -302, -128, -31], "600 K": [-589, -391, -202, -53], "900 K": [-639, -441, -247, -72]}, "third": {"300 K": [-494, -299, -124, -29], "600 K": [-584, -387, -198, -49], "900 K": [-634, -436, -242, -68]}}, "conductivity_over_relaxation_time_1e18_per_ohm_m_s": {"300 K": [0.026, 0.26, 2.5, 19], "600 K": [0.024, 0.24, 2.3, 17], "900 K": [0.021, 0.21, 2.0, 15]}, "conductivity_over_relaxation_time_by_axis_1e18_per_ohm_m_s": {"best conducting": {"300 K": [0.03, 0.29, 2.8, 22], "600 K": [0.027, 0.27, 2.6, 20], "900 K": [0.024, 0.24, 2.3, 18]}, "second": {"300 K": [0.029, 0.29, 2.8, 21], "600 K": [0.027, 0.27, 2.6, 19], "900 K": [0.024, 0.23, 2.3, 16]}, "third": {"300 K": [0.021, 0.21, 1.9, 13], "600 K": [0.018, 0.18, 1.8, 12], "900 K": [0.016, 0.16, 1.5, 10]}}, "fermi_level_above_the_conduction_band_bottom_eV": {"300 K": [-0.08, -0.02, 0.06, 0.29], "600 K": [-0.23, -0.11, 0.03, 0.28], "900 K": [-0.39, -0.21, -0.02, 0.25]}, "conductivity_mass_in_electron_masses": {"300 K": [1.1, 1.1, 1.1, 1.5], "600 K": [1.2, 1.2, 1.2, 1.6], "900 K": [1.3, 1.3, 1.4, 1.9]}, "seebeck_mass_in_electron_masses": {"300 K": [1.0, 1.0, 1.0, 1.1], "600 K": [1.0, 1.0, 1.1, 1.0], "900 K": [1.0, 1.0, 1.0, 0.94]}, "highest_power_factor_over_relaxation_time_1e10_W_per_m_K2_s": {"300 K": 4.0, "600 K": 10, "900 K": 15}, "doping_at_that_power_factor_per_cm3": {"300 K": 9e+19, "600 K": 2e+20, "900 K": 3e+20}, "seebeck_coefficient_at_that_power_factor_microvolt_per_K": {"300 K": -136, "600 K": -147, "900 K": -166}, "gap_of_these_bands_eV": 5.07}, "ground_state": {"method": "r²SCAN", "program": "dft", "energy_above_hull_meV_per_atom": 0, "magnetic_order": "none"}, "notes_on_the_results": {"notes": ["The bands have a gap of 5.07 eV, against a gap of 5.07 eV without spin–orbit coupling. r²SCAN puts empty f bands too low and filled ones too high, so these results would be unreliable if the narrow f bands of La lay near a band edge, which this calculation doesn't tell.", "Within 0.3 eV of their bottom, the conduction bands have minima at Γ (one valley)."]}, "run_times": {"this_property": ["r²SCAN+SOC single point with band energies, 2 runs (20 atoms, 36 k-points): 23 s (bands at 40 k-points) and 73 s (bands at 78 k-points) on 16 vCPUs (Intel Xeon).", "BoltzTraP2, band interpolation and Boltzmann transport (20 atoms, 14 bands, 86 irreducible k-points): 4 s on 4 vCPUs (Intel Xeon).", "BoltzTraP2, band interpolation and search for valleys (20 atoms, 14 bands, 86 irreducible k-points): 2 s on 4 vCPUs (Intel Xeon).", "Together these used 26 vCPU-minutes."]}}